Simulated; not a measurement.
{"formula": "AgSb2F12", "space_group": "P-1", "property": "lattice thermal conductivity", "of": {"temperature_K": 600}, "method": {"name": "the phonons' Boltzmann equation with three-phonon, four-phonon and isotope scattering but none by spins, and wave-like tunnelling between branches, on forces from r²SCAN+rVV10", "program": "The DFT code, phono3py 4.13 and FourPhonon 1.3, with our own scripts for the force constants", "known_error": "In our tests near 300 K, some in PBEsol, crystals that were too anharmonic for this method or had imaginary modes came out at 0.3 to 4 times the measured value."}, "notes": ["The forces are those of the antiferromagnetic state that was calculated, at 0 K. Heat that the spins carry is left out, and so is their scattering of phonons. That scattering would lower the lattice's part, above all where the spins are disordered. In our test at 300 K, MnF₂, MnO and MnTe, and NiO and Fe₂O₃ with a U, came out at 0.7 to 1.4 times their measured conductivities, but Cr₂O₃ at 3.4 times.", "An element's sites are numbered in the order in which the structure lists them.", "Wavevectors q are in the reciprocal axes of the conventional cell.", "The values leave out spin–orbit coupling.", "The remaining notes are on the crystal's structure and ground state.", "Without a U, the gap in r²SCAN+rVV10 of a compound with moments on an open d shell can be several times too narrow.", "r²SCAN+rVV10 can choose the wrong magnetic order, or give one to a crystal that really has none."], "caution": "Some of these results are doubtful; see the notes after them.", "values": {"conductivity_W_per_m_K": null}, "structure": {"cell": {"a": 5.01, "b": 5.343, "c": 8.515, "alpha": 76.81, "beta": 89.74, "gamma": 68.05}, "sites": [["Ag", "1a", 0, 0, 0], ["Sb", "2i", 0.2392, 0.5262, 0.7273], ["F", "2i", 0.1507, 0.2515, 0.2742], ["F", "2i", 0.1736, 0.2762, 0.6274], ["F", "2i", 0.1991, 0.2896, 0.9352], ["F", "2i", 0.3068, 0.7428, 0.8704], ["F", "2i", 0.3091, 0.7527, 0.546], ["F", "2i", 0.3623, 0.6954, 0.2214]], "relaxed_in": "r²SCAN+rVV10", "starting_structure": "a measured one from the Crystallography Open Database"}, "ground_state": {"method": "r²SCAN+rVV10", "program": "dft", "energy_above_hull_meV_per_atom": 0, "magnetic_order": "antiferromagnetic", "kind_of_order_is_decided_in_this_method": false}, "notes_on_the_results": {"notes": ["The conductivity isn't settled, since at 600 K the calculated widths of its phonons are on average 15.1% of their frequencies, counting none as over 100%, and we trust this perturbation theory only up to 8%. Without four-phonon scattering, whose calculated rates are unsure once they are so high, the mean width would be 7.0%. The fitted force constants give no imaginary phonon.", "Much of the heat would pass by tunnelling between modes, which this method overestimates in a crystal of weakly bound layers, chains or molecules. The solution itself came to 0.71 W/(m K), as a mean over directions. That and the figures below may be far off, and count as no values. In our tests, crystals that were too anharmonic mostly came out at 0.4 to 0.9 times their measured conductivities, but CuI at 4 times. The force constants were fitted to the forces in 70 randomly displaced supercells, with Born charges found by perturbation theory with PBEsol+U, on the crystal as relaxed in that, with a U of 5 eV on Ag.", "By direction, the solution came to 0.67 W/(m K) along a, 0.84 along b and 0.67 along c, and its principal values are 0.55, 0.74 and 0.84. The lowest lies 42° from the normal to a and b. The lowest isn't settled, since much of it is tunnelling between modes, which this method overestimates across weakly bound layers or chains.", "The heat capacity is 2.86 MJ/(m³ K). In displacements as large as classical thermal motion's, the cubic forces are 25% of the harmonic ones. The strongest bonds set that figure, which says little of a loosely held atom. Over all the modes, most of which carry little heat, the phonons' widths are on average 15.1% of their frequencies, and would be 7.0% without four-phonon scattering. Four-phonon collisions make 36% of the scattering of those that carry the heat.", "Half of the heat is carried by phonons below 36 cm⁻¹, and nine tenths below 313, in a spectrum that reaches 712 and whose widest gap runs from 549 to 603. Half is carried by free paths of over 1.8 nm, in modes that hold 1.4% of the heat capacity. Half is carried by phonons that are faster than 1.6 km/s, and half by those that live longer than 1.2 ps. These medians follow whichever modes still carry the heat, so more scattering can raise them.", "By frequency, in steps of 50 cm⁻¹ from zero, the shares of the heat are 65, 13, 4, 3, 3, 2, 1, 0, 1 and 4%, with 5% above 500. By branch, counted from the lowest at each wavevector, the first 6 carry 27, 22, 21, 3, 2 and 1%, and the other 39 together 24%.", "These are the 8 modes with the largest shares of the heat on this mesh of 495 wavevectors, each with its number of equivalent wavevectors, its frequency, speed and lifetime, and their joint share: branch 1 at q = (1/11, 0, 0), ×2, 9 cm⁻¹, 2.1 km/s, 13 ps, 2.8%; branch 3 at q = (0, 1/9, 0), ×2, 25 cm⁻¹, 3.1 km/s, 4.2 ps, 2.3%; branch 3 at q = (1/11, 0, 0), ×2, 16 cm⁻¹, 2.5 km/s, 5.6 ps, 1.7%; branch 3 at q = (1/11, 1/9, 0), ×2, 23 cm⁻¹, 2.9 km/s, 3.4 ps, 1.6%; branch 1 at q = (0, 1/9, 0), ×2, 10 cm⁻¹, 1.7 km/s, 9.4 ps, 1.6%; branch 3 at q = (0, 0, 1/5), ×2, 23 cm⁻¹, 2.8 km/s, 2.9 ps, 1.5%; branch 1 at q = (1/11, 1/9, 0), ×2, 10 cm⁻¹, 1.7 km/s, 7.3 ps, 1.2%; branch 2 at q = (0, 1/9, 0), ×2, 12 cm⁻¹, 1.6 km/s, 7.5 ps, 1.1%. The modes nearest Γ also stand for the longer waves that the mesh misses, so their shares, and those of the lowest frequencies, depend on the mesh. The four-phonon rates are sampled at random, so the lifetime and share of a mode that is scattered mostly that way can be far off.", "It would be 30% higher without four-phonon scattering, the same with one isotope of each element, and the same by relaxation times. Tunnelling between modes gives 65% of it, or 0.46 W/(m K), which is left out of the shares of the heat above. Our own correction for the longest sound waves, which phono3py's mesh samples poorly, gives 4% of the conductivity. In grains of 100 nm, whose walls scatter every phonon, it is 0.70 W/(m K), or 99% as much. Of the heat in those grains, tunnelling aside, half is carried below 38 cm⁻¹ and nine tenths below 334, and the lowest three branches carry 69%. Tunnelling isn't calculated again for the mean values without four-phonon scattering, with one isotope of each element and in grains, but is held at 0.46 W/(m K).", "By the fitted force constants, the lowest optical mode at Γ is 63 cm⁻¹, moving the atoms mostly along b, with 55% of its kinetic energy on F (19% on F1) and 45% on Sb; and the lowest mode of the waves that double the cell, at q = (0, 0, 1/2), is 25 cm⁻¹, moving the atoms mostly along b, with 39% of its kinetic energy on Sb, 38% on F and 24% on Ag. Under 40 cm⁻¹ the fit can be off by tens of cm⁻¹, and can hide a weak instability.", "At 600 K its phonons are strongly damped. Heat then also shifts their frequencies, which is left out, and can change the value by a third or more.", "A separate calculation of its harmonic spectrum, by frozen waves, found no imaginary mode at its own wavevectors.", "The remaining notes are on the crystal's structure and ground state.", "Its volume ends 7% smaller than in the measured structure from which it began. The calculation leaves out thermal and zero-point expansion.", "The magnetic order is undecided, since the lowest states are too close to rank with confidence.", "The gap depends on the order: in r²SCAN+rVV10 and on the same k-points, another state, with a net moment of 1.0 μB per formula unit, has a gap that is 0.10 eV narrower."]}, "run_times": {"this_property": ["Drawing of randomly displaced supercells: 4 s on 4 vCPUs (AMD EPYC).", "r²SCAN+rVV10 single point, 74 runs (spin-polarised): from 29 s (90 atoms, 4 k-points) to 3.5 min (150 atoms, 9 k-points) on 16 vCPUs, summing to 83 min.", "PBEsol+U single point, 2 runs (30 atoms, 24 k-points, spin-polarised): 7 to 10 s each on 16 vCPUs (AMD EPYC).", "PBEsol+U search for the lowest filling of the orbitals (30 atoms, 8 k-points, spin-polarised, light settings): 13 s on 4 vCPUs (AMD EPYC).", "PBEsol+U relaxation, 3 runs (30 atoms, spin-polarised): from 14 s (24 k-points, 2 steps) to 26 s (84 k-points, 2 steps) on 16 vCPUs (AMD EPYC), summing to 61 s.", "PBEsol+U single point with band energies, 2 runs (30 atoms, 84 k-points, spin-polarised): 35 s (bands at 30 k-points) and 37 s (bands at 85 k-points) on 16 vCPUs (AMD EPYC).", "PBEsol+U DFPT permittivity and Born charges with their ground state (30 atoms, 36 k-points, 96-point k-mesh for the field's response in a reduced basis, spin-polarised): 9.1 min on 16 vCPUs (AMD EPYC).", "phono3py and FourPhonon, phonon Boltzmann transport with three-phonon scattering and randomly sampled four-phonon processes, after a fit of force constants to given forces (15 atoms, 495 three-phonon q-points): 9.5 min on 16 vCPUs (AMD EPYC).", "Together these used 28 vCPU-hours."]}}